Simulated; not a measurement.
{"formula": "SrAu4Al8Si", "space_group": "P4mm", "property": "surface energy and work function", "of": {"face": "(0 0 1)", "terminations": ["Sr, with Si at 1.19 Å beneath it as cut", "Au, with 2 Al at 1.50 Å, Au at 2.98 Å, 2 Al at 4.45 Å, Au at 5.96 Å and 2 Al at 7.45 Å beneath it as cut"]}, "method": {"name": "r²SCAN on a slab", "program": "dft", "known_error": "In our r²SCAN tests, work functions were 0.2 eV too low on average and up to 0.7 (37 faces of 16 crystals), and five elements' mean surface energies within 21% of measurement; compounds' are untested."}, "notes": ["The surface stress is rough: in our test on one face of a metal, it went from 0.8 to 1.9 N/m with the mesh and the thickness.", "The cut breaks 21.9 Sr–Al (3.55 Å), 21.9 Sr–Au (3.31 Å) and 5.5 Au–Si (2.53 Å) bonds per nm², for the two new faces together.", "The slab's two sides differ, so its energy and stress are their means, and any pair of numbers is in the order of the terminations.", "The slab is bare and stoichiometric. A learned potential (PET-OMat) chose its cut and starting positions, from which r²SCAN relaxed it, with its middle held. A reconstruction may have been missed, and no other thickness was tried.", "The values leave out spin–orbit coupling."], "values": {"mean_surface_energy_J_per_m2": 1.13, "work_function_eV": [2.04, 4.26], "mean_tensile_surface_stress_averaged_over_directions_N_per_m": 0.1, "outer_atoms_move_out_from_slab_middle_A": [{"Sr": -0.24}, {"Au": -0.17}]}, "structure": {"cell": {"a": 4.277, "c": 14.438}, "sites": [["Sr", "1a", 0, 0, 0], ["Au", "1a", 0, 0, 0.2874], ["Au", "1a", 0, 0, 0.7009], ["Au", "1b", 0.5, 0.5, 0.4946], ["Au", "1b", 0.5, 0.5, 0.9075], ["Al", "2c", 0.5, 0, 0.1887], ["Al", "2c", 0.5, 0, 0.3915], ["Al", "2c", 0.5, 0, 0.5993], ["Al", "2c", 0.5, 0, 0.8037], ["Si", "1b", 0.5, 0.5, 0.0827]], "relaxed_in": "r²SCAN", "starting_structure": "a calculated one, made by putting other elements into a structure from the Materials Project or the Crystallography Open Database and relaxing it with the learned potential PET-OMat", "slab": {"atoms": 14, "thickness_A": 14.4, "surface_cell": {"a": 4.28, "b": 4.28, "gamma": 90.0}}}, "ground_state": {"method": "r²SCAN", "program": "dft", "energy_above_hull_meV_per_atom": 13, "magnetic_order": "none"}, "notes_on_the_results": {"notes": ["Another cut of this face gives 1.1 J/m², as the mean of its two sides.", "The remaining notes are on the crystal's structure and ground state.", "The crystal lies 13 meV per atom above another structure of this formula, one built by analogy with a form of SmAu₄Al₈Si, in space group I4/mmm."]}, "run_times": {"this_property": ["The learned potential PET-OMat, first guess at the structure, which DFT may not use (14 atoms): 7 s on 4 vCPUs (Intel Xeon).", "The learned potential PET-OMat, screening and relaxations of candidate slabs, 3 runs (at most 112 atoms): from 47 s (1 face) to 5.7 min (14 faces) on 16 vCPUs (AMD EPYC), summing to 9.4 min.", "r²SCAN relaxation in a fixed cell, 5 runs (cell with vacuum): from 19 s (14 atoms, 81 k-points, 5 steps) to 3.8 min (112 atoms, 9 k-points, 5 steps) on 16 vCPUs, summing to 8.1 min.", "r²SCAN single point, 9 runs: from 13 s (14 atoms, 845 k-points) to 5.9 min (112 atoms, 26 k-points, cell with vacuum) on 16 vCPUs (AMD EPYC), summing to 13 min.", "r²SCAN single point (14 atoms, 169 k-points, cell with vacuum): 22 s on 4 vCPUs (AMD EPYC).", "Together these used 8.2 vCPU-hours.", "These runs were for 5 cuts of its faces together."]}}